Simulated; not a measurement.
{"material": "amorphous SiO₂/largely crystalline HfO₂ with an oxide layer of 50% Na and 50% Zr", "family": "dipole layers between amorphous silica and largely crystalline hafnia", "design": {"dopant": "Zr", "codopant": "Na", "share": 50}, "added_cations_1e14_per_cm2": {"Na": 3.63, "Zr": 3.63}, "method": "Learned potentials made this structure. NEP89 quenched the two films, and PET-MAD relaxed them, and then, with every mass set to 25 u, melted the middle of the stack at 5000 K, held it at 3200 K for 4.5 ps, cooled it to 1400 K in 9 ps and then to 100 K, and relaxed it. r²SCAN at 500 eV (PAW, Γ point, dipole correction) then relaxed it for up to 12 steps, towards 0.12 eV/Å. Atoms tagged 0 stayed where the potentials put them, and those tagged 2 moved as one body. The undoped stacks' and crystalline oxides' values were calculated beforehand in the DFT code, with the same PAW files. A threshold shift is the vacuum step of a blank, which is the same stack with a layer of HfO₂, less this stack's.", "check_against_measurements": "This method missed its check: for six elements, differences between mean shifts were 0.32 V off, where 0.25 was allowed and predicting no change gives 0.44. That supports a large change's direction, and not its size. The other quantities are unchecked. No measured shift was compared for Na. No measured shift was compared for Zr.", "limits": "There is no silicon channel, gate metal or fixed charge, and the layer was put at the interface by hand. The potentials have no explicit long-range electrostatics. PET-MAD's energies favour large dipoles more than r²SCAN's do, so it probably exaggerates differences between layers. The slab's free faces can set its gap. The melt's height is fixed by an assumed volume for each oxide, which the added thickness mostly repeats.", "note": "This is one small glass. Its step scatters from glass to glass by 0.6 to 1.2 V, depending on the layer, so only the mean of many is a prediction. A state's shares are as the DFT code divides it among the atoms, and another division would give other shares.", "zero_of_the_shifts": "The blank only adds HfO₂ to HfO₂, which should shift nothing, yet its vacuum step lies 0.26 ± 0.05 V from that of the stack with no layer, for an unknown cause. So the zero of these shifts is unsure by about that much, and those from the blank were mostly more negative than the measured ones.", "threshold_shift_of_all_cells_V": {"mean": -0.966, "standard_error": 0.083, "cells": 127, "mean_from_the_stack_with_no_layer": -0.701}, "r2SCAN": {"vacuum_step_hafnia_less_silica_eV": -1.273, "slab_gap_eV": 2.541, "highest_filled_state_shares": {"O": 0.94, "Si": 0.06, "Hf": 0.0, "Na": 0.01, "Zr": 0.0}, "lowest_empty_state_shares": {"O": 0.4, "Si": 0.0, "Hf": 0.58, "Na": 0.0, "Zr": 0.01}, "threshold_shift_V": -0.352, "largest_force_left_eV_per_angstrom": 0.329, "dopants": {"Na": {"effective_coordination_number": 4.15, "oxygen_bond_angstrom": 2.374, "share_of_its_oxygens_on_Si": 0.71, "share_of_its_oxygens_on_Hf": 0.41}, "Zr": {"effective_coordination_number": 4.87, "oxygen_bond_angstrom": 2.049, "share_of_its_oxygens_on_Si": 0.47, "share_of_its_oxygens_on_Hf": 0.53}}, "Si_O_Si_bridges": 41, "oxygens_on_one_Si": 14, "O_O_bonds": 0}, "structure_from_the_learned_potentials": {"cell_angstrom": [10.5, 10.5, 29.0], "elements": "O Si O O O O O O O O O O O Si Si Si O O Si Si O O O O Si Si O Si Si O Si O Si O O O O Si O Si Si O O O Si O O O O O Si O O O O O O O Si O Si O Si O O Si Si Si Si O O O O Hf O O O Hf O O O Hf O O Hf O O Hf Hf O O Hf O O O O Hf O O O O Hf Hf O Hf O Hf Hf O Hf O O O Hf O O Hf O O Hf O O O Hf Hf O Hf O O O O Hf Hf O O Hf O O O O O Hf O O O O O O Na O Zr O Na Na Na O O Zr Zr O Zr O", "tags": "100110001110111100110010000011100110110001111101011010011110000111001100121121222111221122211111122121222221211212221121221121112212211221112221111111111111111111", "positions_angstrom": [[5.812, 9.615, 10.316], [8.002, 7.991, 6.211], [7.133, 3.147, 7.582], [8.27, 6.237, 9.429], [3.968, 7.836, 9.851], [8.863, 3.274, 5.674], [6.727, 7.056, 5.824], [1.797, 2.548, 8.661], [0.674, 3.514, 15.264], [6.697, 4.806, 12.486], [2.317, 6.196, 11.161], [3.029, 1.208, 6.747], [0.866, 9.631, 11.869], [7.424, 10.027, 13.763], [9.898, 2.772, 12.104], [5.611, 5.464, 13.508], [7.755, 9.486, 5.549], [6.931, 1.698, 5.325], [3.132, 5.417, 12.324], [4.431, 10.157, 14.716], [6.109, 5.636, 7.957], [7.339, 0.576, 7.685], [0.133, 2.585, 10.664], [2.779, 5.827, 8.562], [5.842, 5.8, 6.37], [6.678, 1.872, 8.452], [9.803, 2.257, 8.13], [6.895, 0.259, 6.126], [4.269, 9.416, 9.895], [10.368, 4.173, 12.773], [0.691, 4.645, 14.086], [10.271, 7.116, 8.342], [10.006, 3.238, 6.811], [2.918, 9.646, 14.279], [5.854, 2.302, 12.014], [5.298, 10.439, 6.129], [6.767, 3.966, 9.993], [6.882, 3.467, 11.56], [10.113, 4.796, 7.257], [2.876, 5.554, 6.963], [8.895, 7.682, 9.0], [7.265, 1.212, 9.914], [8.343, 2.917, 11.836], [6.492, 6.338, 14.541], [7.355, 10.162, 10.559], [3.062, 10.195, 10.61], [8.03, 8.326, 7.795], [3.811, 4.066, 11.821], [1.516, 6.285, 6.378], [8.461, 8.905, 14.343], [1.48, 9.693, 10.4], [4.183, 9.732, 8.294], [7.851, 0.692, 14.834], [0.881, 2.665, 6.162], [4.234, 6.1, 6.239], [8.48, 8.967, 10.057], [0.039, 6.034, 14.6], [4.35, 6.317, 12.949], [2.61, 6.965, 9.772], [3.01, 3.944, 6.769], [10.464, 6.344, 6.918], [6.355, 4.455, 5.554], [4.367, 0.51, 7.332], [1.527, 8.216, 9.699], [0.686, 0.274, 9.455], [6.735, 5.575, 9.54], [2.219, 2.569, 7.081], [7.271, 3.165, 5.969], [0.441, 1.886, 9.266], [5.943, 6.52, 10.458], [9.401, 7.14, 5.912], [5.075, 1.674, 8.235], [4.509, 4.923, 19.217], [9.181, 10.149, 23.247], [9.5, 3.661, 18.858], [2.375, 7.705, 17.579], [5.681, 8.685, 21.854], [9.154, 1.348, 19.394], [2.181, 0.908, 21.667], [2.182, 3.433, 21.856], [7.431, 0.942, 23.623], [8.889, 5.364, 19.652], [5.617, 8.67, 18.964], [2.056, 10.259, 17.95], [7.43, 7.566, 22.144], [3.929, 6.193, 23.615], [5.849, 0.46, 17.853], [6.134, 9.068, 17.157], [2.181, 10.15, 23.248], [3.932, 9.001, 23.675], [9.179, 0.902, 21.664], [5.616, 6.598, 19.448], [3.58, 10.083, 19.892], [0.73, 0.143, 15.331], [5.822, 9.634, 14.023], [7.537, 7.345, 20.115], [10.18, 6.421, 16.55], [3.931, 0.943, 23.619], [2.181, 8.683, 21.856], [8.187, 9.168, 17.331], [5.682, 6.159, 21.662], [2.297, 1.222, 19.386], [3.931, 2.318, 22.148], [9.181, 3.428, 21.859], [5.681, 4.902, 23.244], [7.428, 3.752, 23.674], [3.929, 7.569, 22.145], [2.035, 9.212, 16.28], [7.43, 9.0, 23.67], [6.602, 5.253, 16.242], [3.77, 7.355, 20.054], [0.432, 3.75, 23.674], [7.722, 10.166, 19.798], [5.682, 10.151, 23.247], [9.182, 8.68, 21.856], [0.428, 6.191, 23.624], [9.035, 8.678, 19.299], [4.366, 9.363, 16.17], [9.184, 6.152, 21.663], [2.28, 8.534, 19.354], [2.175, 6.157, 21.665], [3.932, 3.752, 23.673], [0.484, 7.752, 20.037], [0.321, 3.189, 17.216], [0.43, 7.563, 22.149], [2.073, 2.539, 17.85], [5.64, 0.05, 19.752], [8.521, 5.24, 16.319], [0.432, 8.999, 23.675], [7.43, 6.194, 23.615], [5.896, 3.594, 17.161], [2.18, 4.901, 23.247], [7.43, 2.315, 22.149], [9.235, 6.791, 18.357], [4.143, 2.107, 19.88], [0.431, 2.314, 22.148], [5.681, 3.435, 21.853], [0.802, 5.14, 17.492], [9.538, 1.452, 17.338], [0.526, 2.027, 20.062], [5.684, 0.909, 21.666], [9.181, 4.9, 23.247], [0.429, 0.94, 23.619], [4.457, 1.262, 14.769], [2.608, 1.697, 12.803], [10.296, 10.171, 19.275], [6.056, 6.807, 17.37], [0.128, 8.414, 16.311], [5.813, 7.872, 8.508], [5.091, 4.2, 14.466], [9.296, 10.238, 15.915], [2.203, 4.988, 13.599], [2.326, 5.238, 19.395], [8.549, 6.731, 13.454], [3.905, 2.782, 16.364], [7.02, 4.941, 19.436], [7.596, 10.276, 12.158], [5.71, 3.364, 19.094], [1.317, 0.396, 13.344], [10.215, 1.535, 13.059], [4.308, 2.642, 13.15], [7.262, 2.2, 19.987]]}, "structure_after_r2SCAN": {"cell_angstrom": [10.5, 10.5, 29.0], "elements": "O Si O O O O O O O O O O O Si Si Si O O Si Si O O O O Si Si O Si Si O Si O Si O O O O Si O Si Si O O O Si O O O O O Si O O O O O O O Si O Si O Si O O Si Si Si Si O O O O Hf O O O Hf O O O Hf O O Hf O O Hf Hf O O Hf O O O O Hf O O O O Hf Hf O Hf O Hf Hf O Hf O O O Hf O O Hf O O Hf O O O Hf Hf O Hf O O O O Hf Hf O O Hf O O O O O Hf O O O O O O Na O Zr O Na Na Na O O Zr Zr O Zr O", "tags": "100110001110111100110010000011100110110001111101011010011110000111001100121121222111221122211111122121222221211212221121221121112212211221112221111111111111111111", "positions_angstrom": [[5.808, 9.621, 10.305], [8.002, 7.991, 6.211], [7.133, 3.147, 7.582], [8.302, 6.227, 9.406], [3.997, 7.815, 9.858], [8.863, 3.274, 5.674], [6.727, 7.056, 5.824], [1.797, 2.548, 8.661], [0.446, 3.672, 15.13], [6.54, 4.714, 12.513], [2.142, 6.368, 11.094], [3.029, 1.208, 6.747], [0.754, 9.495, 11.7], [7.304, 9.974, 13.748], [9.743, 2.677, 12.1], [5.331, 5.224, 13.485], [7.755, 9.486, 5.549], [6.931, 1.698, 5.325], [2.877, 5.45, 12.212], [4.326, 10.062, 14.456], [6.109, 5.636, 7.957], [7.339, 0.576, 7.685], [-0.011, 2.459, 10.671], [2.779, 5.827, 8.562], [5.842, 5.8, 6.37], [6.678, 1.872, 8.452], [9.803, 2.257, 8.13], [6.895, 0.259, 6.126], [4.268, 9.402, 9.89], [10.222, 4.115, 12.668], [0.443, 4.786, 13.952], [10.271, 7.116, 8.342], [10.006, 3.238, 6.811], [2.787, 9.524, 14.175], [5.622, 2.333, 11.654], [5.298, 10.439, 6.129], [6.811, 4.004, 9.964], [6.772, 3.445, 11.503], [10.113, 4.796, 7.257], [2.876, 5.554, 6.963], [8.895, 7.682, 9.0], [7.286, 1.208, 9.897], [8.173, 2.818, 11.89], [6.12, 6.078, 14.618], [7.347, 10.168, 10.551], [3.06, 10.169, 10.62], [8.03, 8.326, 7.795], [3.285, 4.043, 11.577], [1.516, 6.285, 6.378], [8.491, 8.996, 14.295], [1.487, 9.689, 10.291], [4.183, 9.732, 8.294], [7.454, 0.597, 14.967], [0.881, 2.665, 6.162], [4.234, 6.1, 6.239], [8.475, 8.966, 10.067], [-0.29, 6.163, 14.403], [4.214, 6.181, 12.799], [2.6, 7.015, 9.699], [3.01, 3.944, 6.769], [10.464, 6.344, 6.918], [6.355, 4.455, 5.554], [4.367, 0.51, 7.332], [1.603, 8.3, 9.452], [0.718, 0.279, 9.363], [6.764, 5.603, 9.533], [2.219, 2.569, 7.081], [7.271, 3.165, 5.969], [0.433, 1.88, 9.256], [6.022, 6.56, 10.478], [9.401, 7.14, 5.912], [5.075, 1.674, 8.235], [4.508, 5.531, 19.071], [9.157, 10.68, 23.154], [9.479, 4.13, 18.718], [2.333, 8.082, 17.611], [5.657, 9.216, 21.761], [9.115, 1.828, 19.288], [2.157, 1.439, 21.574], [2.158, 3.964, 21.763], [7.408, 1.473, 23.53], [8.855, 5.806, 19.54], [5.635, 9.268, 18.867], [2.054, 10.652, 17.895], [7.406, 8.098, 22.051], [3.905, 6.724, 23.522], [5.769, 1.039, 17.742], [6.147, 9.67, 17.046], [2.158, 10.681, 23.156], [3.908, 9.532, 23.582], [9.155, 1.433, 21.572], [5.613, 7.215, 19.35], [3.584, 10.628, 19.832], [0.751, 0.41, 15.283], [5.732, 9.398, 13.888], [7.526, 7.859, 20.011], [10.081, 6.782, 16.339], [3.907, 1.474, 23.526], [2.157, 9.214, 21.764], [8.219, 9.569, 17.302], [5.658, 6.69, 21.569], [2.249, 1.716, 19.284], [3.907, 2.849, 22.055], [9.157, 3.959, 21.766], [5.657, 5.433, 23.151], [7.404, 4.283, 23.581], [3.906, 8.1, 22.053], [2.027, 9.53, 16.261], [7.406, 9.532, 23.578], [6.551, 5.728, 16.499], [3.798, 7.934, 19.984], [0.408, 4.28, 23.581], [7.721, 10.706, 19.673], [5.658, 10.682, 23.154], [9.159, 9.211, 21.763], [0.404, 6.722, 23.531], [9.062, 9.149, 19.23], [4.319, 9.717, 16.083], [9.16, 6.683, 21.57], [2.268, 9.052, 19.33], [2.151, 6.688, 21.572], [3.908, 4.283, 23.581], [0.459, 8.302, 19.98], [0.291, 3.532, 17.086], [0.407, 8.094, 22.056], [2.058, 2.933, 17.712], [5.623, 0.603, 19.662], [8.439, 5.644, 16.355], [0.408, 9.53, 23.582], [7.406, 6.724, 23.522], [5.766, 4.002, 17.084], [2.157, 5.432, 23.154], [7.406, 2.846, 22.056], [9.355, 7.206, 18.301], [4.081, 2.662, 19.813], [0.408, 2.846, 22.055], [5.657, 3.966, 21.76], [0.792, 5.505, 17.119], [9.482, 1.812, 17.225], [0.493, 2.539, 19.957], [5.66, 1.44, 21.574], [9.157, 5.431, 23.155], [0.405, 1.471, 23.526], [4.362, 1.146, 14.247], [2.239, 1.554, 12.48], [10.292, 10.668, 19.205], [6.019, 7.49, 17.277], [0.092, 8.752, 16.199], [5.826, 7.894, 8.503], [4.589, 3.898, 14.08], [9.281, 10.513, 15.832], [1.93, 5.221, 13.503], [2.391, 5.886, 18.608], [8.177, 6.724, 13.215], [4.541, 2.502, 16.043], [6.992, 5.518, 19.022], [7.527, 10.312, 12.164], [5.595, 3.895, 19.032], [1.119, 0.247, 13.211], [9.986, 1.415, 13.074], [3.967, 2.53, 12.685], [7.209, 2.77, 19.886]]}, "run_times": ["melt and quench of 2 cells with the learned potential PET-MAD, 64 runs (162 atoms): 2,088 to 6,656 s each on 4 vCPUs (AMD EPYC, Intel Xeon).", "r²SCAN relaxation, 127 runs (162 atoms): 109 to 982 s each on 16 vCPUs (AMD EPYC, Intel Xeon).", "HSE06 single point, 4 runs (162 atoms): 477 to 1,001 s each on 16 vCPUs (AMD EPYC, Intel Xeon)."]}